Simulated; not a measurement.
{"formula": "C16H18ClNO3", "space_group": "P2_1", "property": "relaxed structure and formation energy", "method": {"name": "r²SCAN+rVV10", "program": "dft", "known_error": "On molecular and organic crystals with hydrogen in our tests, none with a Hubbard U, it put 14 formation energies 0.1 eV per atom below their measured enthalpies, and made volumes 5% too small, on average. Its competing phases and elements may have used any of our builds. Put on one zero, their energies agreed within 0.13 meV per atom in nine of ten, but about one magnetic run in fifty ended in another state."}, "notes": ["The hull is built from a list of measured and predicted phases of these elements, in the same method. Most of those were relaxed by a learned potential and then loosely by DFT, which in a few left the potential's cell as it was.", "The formation energy leaves out zero-point energy, which matters with so much hydrogen, and in our tests those of compounds rich in N–H bonds lay 0.06 to 0.19 eV per atom below their measured enthalpies.", "The cohesive energy is relative to free atoms, and not to free molecules.", "An organic compound can lie far above the hull and still keep, since its bonds change only over high barriers.", "The groups are judged by their atoms' distances, and leave out bonds to metals.", "A label such as C1 counts that element's sites, in the structure's order.", "The formation energy is relative to graphite, H₂ molecules, O₂ molecules, N₂ molecules and Cl₂ molecules.", "Our list of phases has no other structure of this formula, so none was compared.", "In a crystal of molecules, the gap in r²SCAN+rVV10 was typically 35 to 45% narrower than by G₀W₀ in our tests."], "caution": "Some of these results are doubtful; see the notes after them.", "structure": {"cell": {"a": 10.447, "b": 5.786, "c": 12.641, "beta": 107.3}, "sites": [["C", "2a", -0.0116, 0, 0.1073], ["C", "2a", 0.0678, 0.3674, 0.7003], ["C", "2a", 0.0108, 0.7266, 0.255], ["C", "2a", 0.0885, 0.6425, 0.8471], ["C", "2a", 0.039, 0.7931, 0.1587], ["C", "2a", 0.1171, 0.5776, 0.7504], ["C", "2a", 0.2037, 0.7291, 0.7026], ["C", "2a", 0.2519, 0.2861, 0.476], ["C", "2a", 0.2969, 0.195, 0.2659], ["C", "2a", 0.3418, 0.626, 0.7165], ["C", "2a", 0.301, 0.1574, 0.1585], ["C", "2a", 0.3522, 0.4383, 0.4415], ["C", "2a", 0.3413, 0.4028, 0.32], ["C", "2a", 0.3491, 0.3302, 0.1046], ["C", "2a", 0.3877, 0.5757, 0.2634], ["C", "2a", 0.3917, 0.5412, 0.1556], ["H", "2a", 0.0117, 0.0535, 0.033], ["H", "2a", 0.0352, 0.8098, 0.5676], ["H", "2a", 0.0908, 0.3138, 0.6257], ["H", "2a", 0.0514, 0.5668, 0.2962], ["H", "2a", 0.1265, 0.8059, 0.8864], ["H", "2a", 0.1029, 0.6846, 0.1259], ["H", "2a", 0.1402, 0.6263, 0.5347], ["H", "2a", 0.185, 0.9069, 0.5531], ["H", "2a", 0.2141, 0.8986, 0.7426], ["H", "2a", 0.2591, 0.0585, 0.3074], ["H", "2a", 0.268, -0.0052, 0.1172], ["H", "2a", 0.3335, 0.4514, 0.682], ["H", "2a", 0.3291, 0.6194, 0.4539], ["H", "2a", 0.3964, 0.615, 0.8044], ["H", "2a", 0.3996, 0.7323, 0.6758], ["H", "2a", 0.424, 0.7369, 0.3057], ["H", "2a", 0.4286, 0.6743, 0.1119], ["H", "2a", 0.4538, 0.9907, 0.5064], ["O", "2a", 0.1359, 0.3695, 0.4613], ["O", "2a", 0.2893, 0.0904, 0.5158], ["O", "2a", 0.4823, 0.3816, 0.5092], ["N", "2a", 0.136, 0.7724, 0.5818], ["Cl", "2a", 0.3587, 0.2764, 0.9718]], "relaxed_in": "r²SCAN+rVV10", "before_relaxation": {"source": "a measured one from the Crystallography Open Database", "space_group": "P2_1", "cell": {"a": 10.409, "b": 5.763, "c": 13.254, "beta": 96.83}, "sites": [["C", "2a", 0.0142, 0, 0.1066], ["C", "2a", 0.0329, 0.3846, 0.6989], ["C", "2a", 0.0443, 0.743, 0.2495], ["C", "2a", 0.0612, 0.6435, 0.84], ["C", "2a", 0.0672, 0.8003, 0.1519], ["C", "2a", 0.0864, 0.5874, 0.743], ["C", "2a", 0.1744, 0.7405, 0.689], ["C", "2a", 0.2506, 0.2794, 0.4661], ["C", "2a", 0.3113, 0.273, 0.2567], ["C", "2a", 0.3124, 0.6455, 0.6959], ["C", "2a", 0.3185, 0.2878, 0.1531], ["C", "2a", 0.3571, 0.4361, 0.4361], ["C", "2a", 0.3586, 0.4493, 0.3218], ["C", "2a", 0.3729, 0.482, 0.1149], ["C", "2a", 0.4137, 0.641, 0.2811], ["C", "2a", 0.4212, 0.6589, 0.1779], ["H", "2a", 0.0293, 0.039, 0.0394], ["H", "2a", 0.0375, 0.8041, 0.5733], ["H", "2a", 0.0498, 0.3431, 0.6323], ["H", "2a", 0.0815, 0.6067, 0.281], ["H", "2a", 0.0959, 0.7823, 0.8708], ["H", "2a", 0.1194, 0.7023, 0.116], ["H", "2a", 0.1343, 0.6339, 0.5452], ["H", "2a", 0.1668, 0.885, 0.5513], ["H", "2a", 0.1777, 0.8971, 0.7217], ["H", "2a", 0.2733, 0.1399, 0.2835], ["H", "2a", 0.2863, 0.1656, 0.1091], ["H", "2a", 0.3102, 0.4851, 0.6712], ["H", "2a", 0.3426, 0.5959, 0.4618], ["H", "2a", 0.352, 0.6496, 0.7668], ["H", "2a", 0.3634, 0.7409, 0.6542], ["H", "2a", 0.4471, 0.7628, 0.3249], ["H", "2a", 0.4592, 0.7916, 0.151], ["H", "2a", 0.4701, 0.9666, 0.5053], ["O", "2a", 0.139, 0.3697, 0.4606], ["O", "2a", 0.2778, 0.0765, 0.4932], ["O", "2a", 0.4785, 0.3545, 0.4842], ["N", "2a", 0.1232, 0.7687, 0.5788], ["Cl", "2a", 0.3743, 0.5093, 0.9841]]}}, "values": {"formation_energy_eV_per_atom": -0.239, "energy_above_hull_meV_per_atom": 182, "cohesive_energy_eV_per_atom": 4.86, "band_gap_eV": 4.39, "gap_is_direct": false, "least_direct_gap_eV": 4.42, "density_g_per_cm3": 1.4, "volume_Å3_per_atom": 9.35, "magnetic_order": "none", "covalent_groups_of_non_metals_per_formula_unit": {"C8H12N": 1, "C8H6ClO3": 1}, "dimensions_of_bonding": 0, "is_polar": true, "nearest_neighbours_Å": {"H–O": 0.98, "H–N": 1.04, "C–H": 1.08, "C–O": 1.25, "C–C": 1.39, "C–Cl": 1.74}, "neighbours": {"C1, C2, C3, C4, C5, C9, C11, C15 and C16": "1 H at 1.08 to 1.09 Å and 2 C at 1.39 to 1.40 Å (C–C–C 119 to 121°)", "C6 and C13": "3 C at 1.39 to 1.52 Å", "C7": "1 H at 1.09 Å, 1 N at 1.50 Å and 2 C at 1.51 and 1.52 Å", "C8": "2 O at 1.25 and 1.27 Å (125° apart) and 1 C at 1.53 Å", "C10": "3 H at 1.09 Å and 1 C at 1.52 Å", "C12": "1 H at 1.10 Å, 1 O at 1.41 Å and 2 C at 1.52 and 1.53 Å", "C14": "2 C at 1.39 Å (121° apart) and 1 Cl at 1.74 Å", "H1, H3, H4, H5, H6, H9, H10, H11, H12, H13, H14, H15, H16 and H17": "1 C at 1.08 to 1.10 Å", "H2, H7 and H8": "1 N at 1.04 to 1.05 Å, facing 1 O at 1.69 to 1.75 Å (N–H···O 169 to 178°)", "H18": "1 O at 0.98 Å, facing 1 O at 1.85 Å (O–H···O 156°)", "O1 and O2": "1 C at 1.25 to 1.27 Å", "O3": "1 H at 0.98 Å and 1 C at 1.41 Å", "N": "3 H (2 at 1.04 and 1 at 1.05 Å) and 1 C at 1.50 Å", "Cl": "1 C at 1.74 Å"}, "lowest_mixture_of_other_formulas": [{"formula": "C", "share_of_atoms": 0.359}, {"formula": "CH4", "space_group": "I-43m", "share_of_atoms": 0.256, "formation_energy_eV_per_atom": -0.258, "structure_is_from": "the Materials Project"}, {"formula": "H2O", "space_group": "R-3", "share_of_atoms": 0.231, "formation_energy_eV_per_atom": -1.067, "structure_is_from": "the Materials Project"}, {"formula": "NH4Cl", "space_group": "P-43m", "share_of_atoms": 0.154, "formation_energy_eV_per_atom": -0.706, "structure_is_from": "the Materials Project"}], "energy_above_that_mixture_meV_per_atom": 182}, "measured": ["The calculation began from the structure of COD 2217798 (He et al., Acta Crystallographica E, 2008, doi:10.1107/S1600536808003516)."], "notes_on_the_results": {"notes": ["DFT reaches this structure both by itself and after a learned potential has taken the relaxation's first steps. No distortion of lower symmetry was looked for, except any that an order of spins or orbitals brings, so the crystal may be unstable against one.", "The crystal's relaxation moved far from the starting structure.", "Its volume ends 8% smaller than in the measured structure from which it began. The calculation leaves out thermal and zero-point expansion.", "The strongest bonds, judged by their lengths, form separate C₈H₁₂N and C₈H₆O₃Cl groups, and the shortest contact between those is H–O at 1.69 Å. Between atoms other than H it is O–N at 2.73 Å.", "No moments survive from a start with parallel spins.", "The band gap is indirect, from the zone-boundary point k = (0.5, 0, 0) to the zone-boundary point k = (0, 0.5, 0). The least direct gap lies at a point near k = (0.25, 0.42, −0.03). Here k is in the reciprocal axes of the conventional cell."]}, "run_times": {"relaxation_and_ground_state": ["The learned potential PET-MAD, first guess at the structure, which DFT may not use (78 atoms): 59 s on 4 vCPUs (AMD EPYC).", "r²SCAN+rVV10 single point, 2 runs (78 atoms, spin-polarised): 12 s (16 k-points) and 26 s (12 k-points) on 16 vCPUs.", "r²SCAN+rVV10 relaxation, 6 runs (78 atoms): from 21 s (12 k-points, 2 steps) to 1.7 min (8 k-points, 18 steps) on 16 vCPUs (Intel Xeon), summing to 5.4 min.", "r²SCAN+rVV10 single point with band energies, 2 runs (78 atoms, 18 k-points): 22 s (bands at 48 k-points) and 23 s (bands at 47 k-points) on 16 vCPUs (AMD EPYC).", "Together these used 1.9 vCPU-hours."]}}